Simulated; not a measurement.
{"property": "core-level binding energies and their shifts (XPS)", "surface": "bare In₀.₅Ga₀.₅As(110)", "species": "H2O2 (hydrogen peroxide), after a reaction on the surface. It is split into OH (bonded to the surface's As) and OH (bonded to the surface's Ga). Within the adsorbate 1 O–O bond opened.", "structure_from": "r²SCAN+rVV10 in our DFT code relaxed it, after a search with a learned potential. That search was for the whole adsorbate and met this product on the way, so other products may lie lower, and the barrier to it wasn't calculated. In that functional it lies at -3.74 eV from the clean slab and the free adsorbate.", "series": ["Core levels of the products of the adsorption of oxidants on bare In₀.₅Ga₀.₅As(110), changing the oxidant", "Core levels of the products of the adsorption of H2O2 on the bare (110) faces of zinc-blende semiconductors, changing the compound"], "slab": "The slab was cut from the bulk crystal, with 5 atomic layers and a bare, relaxed back. The lowest 2 are held. Here its cell has 30 As, 15 In, 15 Ga, 2 O and 2 H in all, on 1.46 nm², which makes 0.69 of the added species per nm². The alloy is modelled as ordered, with alternate cube planes of In and Ga, so that the two alternate along the face's chains.", "definition": "A binding energy is the energy that takes one electron out of that atom's core shell, with the other electrons relaxed and the nuclei held, as in the main line of an X-ray photoelectron spectrum (XPS). It counts from the clean face's vacuum level, with the substrate's own lines held where they are on the clean face, as spectra are aligned in practice. A measured spectrum counts from the sample's Fermi level, and so lies several eV lower, so it's the distances between the lines here, the substrate's included, that compare with one. A shift is this line less the other, so that a positive one is a higher binding energy. Its initial-state part is the change in the depth of the shell's Kohn–Sham level without a hole, and its final-state part is the rest, which is negative where the hole is better screened. Satellites, multiplets and vibrations are left out.", "method": "Plane-wave PAW DFT in VASP 6.6.1, in r²SCAN, HSE06 and PBEsol, all on that one structure, with a cutoff of 450 eV, real-space projectors, Gaussian smearing of 0.05 eV, a shifted 2×2 mesh, and the Coulomb kernel cut off across the vacuum. The PAW files are As_GW, In_d, Ga_d, O and H. Each energy is the difference of two self-consistent total energies, with and without the hole (ΔSCF). The hole is spherical and has no spin, and the rest of the core is frozen. The runs have no spin. The electron leaves the slab. Our own classical correction turns the thin slab, with a hole in every cell, into a thick solid with one hole. It treats the hole as a charge in a layered dielectric (after Komsa and Pasquarello, Phys. Rev. Lett. 110, 095505, 2013), whose permittivity is the slab's own answer to a field in r²SCAN. With a hole the bands' fillings are held, with few or no empty bands, so VASP's warnings of too few bands and of their order are expected. The energy is minimised until a step gains under 3 meV, or for at most 16 steps (twice, if those still gain over 30), in PBEsol from the ground state's orbitals, and then in each other functional from the last one's. That aims at the state which grows out of the ground state, though where the hole pulls an empty level down, electrons can drift into it. HSE06 took one point of that mesh, plus r²SCAN's change from there to the whole mesh. Charges are Bader's, from critic2, and count the hole's own. They're only a rough guide to a shift, since a hole makes its atom's basin swell, and the border between two atoms of one element moves easily. So a species' gain of Bader electrons overstates what the hole draws from the slab, most of all where its atom is bonded to the surface. A bond here is a distance within about 0.4 Å of the sum of two covalent radii.", "scale": "The calculation gives only differences, so each functional is made to match one measured line of each element, which no shift depends on: O 1s at 539.9 eV in H2O gas (as given by Ozaki et al., 2016); As 3d5/2 at 41.7 eV from the Fermi level in arsenic (as given by the X-Ray Data Booklet), with HSE06 made to match r²SCAN on AsH3 gas instead; Ga 2p3/2 at 1116.4 eV from the Fermi level in gallium (as given by the X-Ray Data Booklet), with HSE06 made to match r²SCAN on GaMe3 gas instead; In 3d5/2 at 443.9 eV from the Fermi level in indium (as given by the X-Ray Data Booklet), with HSE06 made to match r²SCAN on InMe3 gas instead. ", "known_errors": "Our lab check was on bare and ended faces of Si, Ge, diamond and SiC, small organic molecules on Si and Ge, and bare III–V faces. r²SCAN missed 31 measured shifts between two lines of one element in one sample by 0.12 eV on average, or 25% of their mean size (HSE06 by 0.12 eV and PBEsol by 0.14 eV), and by 0.6 at most, and had the right sign in 24 of the 25 of 0.2 eV or more. It missed 6 distances between lines of unlike elements by 0.17 eV on average, or 0.06% (HSE06 by 0.16 eV and PBEsol by 0.24 eV), and by 0.3 at most. In a change of those from one species or surface to another it missed by 0.23 eV, or 25% of the changes' mean size. That met our own marks. It had no case like this one, with such a species on this sort of substrate, so these values' errors may be larger. The scale of As, Ga and In is set in a metallic crystal, and carries over to other materials less well. On such scales r²SCAN's binding energies of gases were off from measurements by -0.1 to +0.1 eV for Sn, -1.2 to -0.3 eV for Ti, -1.1 to -0.3 eV for Cr, +0.3 to +0.4 eV for Fe and +0.2 to +0.9 eV for Co (at most 0.3%), and no other element was tested. A distance between such a line and another element's has that error too, and shifts between like compounds should be surer. On the molecules by which we chose the PAW files, r²SCAN's shifts differed on average from those of all-electron PySCF, whose whole core relaxes, by 0.03 eV for O (2%; 8 molecules; 0.05 eV in the final-state part alone), 0.07 eV for As (3%; 3 molecules; 0.03 eV in the final-state part alone), 0.04 eV for Ga (2%; 4 molecules; 0.29 eV in the final-state part alone) and 0.04 eV for In (2%; 3 molecules; 0.08 eV in the final-state part alone). In tests on a few insulators and semiconductors, a line moved by 0.03 eV on average and 0.16 at most with the holes twice as far apart, at the same coverage (21 holes, in PBEsol); by 0.03 eV on average and 0.10 at most with a thicker slab (9 holes, in PBEsol); by 0.01 eV on average and 0.08 at most with a finer k-mesh (15 holes, in PBEsol); by 0.03 eV on average and 0.13 at most with a cutoff of 600 eV and exact projectors (9 holes, in r²SCAN). Between our thin slabs of one compound, the distance of the substrate's own lines from each other varies by up to about 0.4 eV (0.7 in SrTiO₃). No shift of a surface species from a free molecule was checked against measurements, and such a one also has the error of the face's vacuum level. The lines are for this coverage, and include the field of the species in the other cells. In three PBEsol tests outside metals, a quarter of the coverage moved a line by 0.14 to 0.37 eV, or 14 to 27% of the species' change to the vacuum level. A line also depends on its structure: bonds 0.02 Å shorter moved one molecule's Hf 4f by 0.22 eV.", "substrate": {"about": "Its own lines are of a hole on one atom near the clean slab's middle, which is only 4 Å under its outermost atoms, moved by their initial-state shifts to the mean of that element's atoms there.", "binding_energy_eV": {"In 3d5/2": {"r²SCAN": 449.01, "HSE06": 448.97, "PBEsol": 448.91}, "Ga 2p3/2": {"r²SCAN": 1121.79, "HSE06": 1121.81, "PBEsol": 1121.62}, "As 3d5/2": {"r²SCAN": 45.48, "HSE06": 45.52, "PBEsol": 45.56}}, "electronic_permittivity_in_the_slab's_middle_in_r²SCAN": 11.8, "change_of_the_vacuum_level_from_the_clean_face's_in_r²SCAN_eV": 0.02}, "lines": [{"line": "O 1s", "atom": "O1", "which_is": "O in OH, bonded to H, and to Ga of the surface", "atoms_like_it_with_itself": 1, "bond_lengths_ang": {"H": [0.96], "surface Ga": [1.87]}, "hydrogen_bonds": ["accepted from O, 1.62 Å from the H"], "height_over_the_clean_face's_outermost_heavy_atom_ang": 0.8, "binding_energy_eV": {"r²SCAN": 535.65, "HSE06": 535.55, "PBEsol": 535.72}, "shifts": [{"from": "free H2O2's O bonded to H and O", "eV": {"r²SCAN": -5.23, "HSE06": -5.34, "PBEsol": -5.25}, "initial-state_part_in_r²SCAN_eV": -2.07, "final-state_part_in_r²SCAN_eV": -3.16}], "in_r²SCAN": {"bader_charge_without_and_with_the_hole_e": [-1.29, -0.83], "species'_gain_of_bader_electrons_with_the_hole": 0.32, "correction_for_the_hole's_images_already_included_eV": 2.11}}, {"line": "O 1s", "atom": "O2", "which_is": "O in OH, bonded to H, and to As of the surface", "atoms_like_it_with_itself": 1, "bond_lengths_ang": {"H": [1.01], "surface As": [1.77]}, "hydrogen_bonds": ["donated to O, 1.62 Å from the H"], "height_over_the_clean_face's_outermost_heavy_atom_ang": 0.9, "binding_energy_eV": {"r²SCAN": 535.63, "HSE06": 535.55, "PBEsol": 535.61}, "shifts": [{"from": "free H2O2's O bonded to H and O", "eV": {"r²SCAN": -5.25, "HSE06": -5.35, "PBEsol": -5.36}, "initial-state_part_in_r²SCAN_eV": -1.53, "final-state_part_in_r²SCAN_eV": -3.72}], "in_r²SCAN": {"bader_charge_without_and_with_the_hole_e": [-1.21, -0.76], "species'_gain_of_bader_electrons_with_the_hole": 0.45, "correction_for_the_hole's_images_already_included_eV": 2.03}}, {"line": "As 3d5/2", "atom": "As3", "which_is": "surface As bonded to 2 Ga and In, and to O of the species", "atoms_like_it_with_itself": 1, "bond_lengths_ang": {"Ga": [2.49, 2.5], "In": [2.66], "species O": [1.77]}, "height_over_the_clean_face's_outermost_heavy_atom_ang": -0.5, "binding_energy_eV": {"r²SCAN": 46.71, "HSE06": 46.76, "PBEsol": 46.65}, "shifts": [{"from": "the substrate's own line", "eV": {"r²SCAN": 1.23, "HSE06": 1.23, "PBEsol": 1.09}, "initial-state_part_in_r²SCAN_eV": 0.97, "final-state_part_in_r²SCAN_eV": 0.26}], "in_r²SCAN": {"bader_charge_without_and_with_the_hole_e": [0.12, 0.05], "correction_for_the_hole's_images_already_included_eV": 1.91}}, {"line": "Ga 2p3/2", "atom": "Ga4", "which_is": "surface Ga bonded to 3 As, and to O of the species", "atoms_like_it_with_itself": 1, "bond_lengths_ang": {"As": [2.48, 2.49, 2.49], "species O": [1.87]}, "height_over_the_clean_face's_outermost_heavy_atom_ang": -0.4, "binding_energy_eV": {"r²SCAN": 1121.33, "HSE06": 1121.35, "PBEsol": 1121.2}, "shifts": [{"from": "the substrate's own line", "eV": {"r²SCAN": -0.46, "HSE06": -0.46, "PBEsol": -0.42}, "initial-state_part_in_r²SCAN_eV": -0.88, "final-state_part_in_r²SCAN_eV": 0.42}], "in_r²SCAN": {"bader_charge_without_and_with_the_hole_e": [1.0, 0.99], "correction_for_the_hole's_images_already_included_eV": 1.95}}], "agreement_of_the_functionals": {"shifts_whose_sign_they_agree_on": 4, "shifts_whose_sign_they_disagree_on": 0, "their_mean_span": "0.10 eV, or 3% of the shifts' mean size"}, "clean_face's_top_atoms'_binding_energies_in_r²SCAN_eV": ["As bonded to Ga and 2 In, 0.0 Å deep: 45.30", "Ga bonded to 3 As, 0.8 Å deep: 1121.99", "As bonded to 2 Ga and In, 0.2 Å deep: 45.30"], "structure": {"about": "In Å, with z along the outward normal. The atoms with lines are numbered, and the rest of the species and the slab's nearest atoms follow.", "cell_ang": [[10.16, 0.0, 0.0], [-0.061, 14.347, 0.0], [0.0, 0.0, 21.0]], "atoms": ["O1 0.00 0.00 0.00", "O2 0.18 -2.62 0.03", "As3 -0.44 -3.49 -1.38", "Ga4 0.58 1.23 -1.28", "H 0.07 -1.62 -0.04", "H 0.04 0.32 0.91", "As -0.34 -0.03 -3.21", "As 3.03 1.54 -1.00", "Ga -2.90 -3.24 -1.65", "As -0.29 3.51 -0.80", "Ga 0.47 -2.32 -3.40", "In 0.79 -5.84 -1.53"]}, "run_times": ["the ground state of a slab in VASP, in PBEsol and then r²SCAN, with its answer to a field (64 atoms): 878 s on 16 vCPUs (Intel Xeon).", "the ground state of a slab in VASP, in PBEsol and then r²SCAN and then HSE06 (64 atoms): 1,265 s on 16 vCPUs (Intel Xeon).", "a core hole of a slab in VASP, in PBEsol and then r²SCAN, 4 runs (64 atoms): 358 to 548 s each on 16 vCPUs (AMD EPYC, Intel Xeon).", "a core hole of a slab in VASP, in PBEsol and then r²SCAN and then HSE06, 4 runs (64 atoms): 699 to 1,073 s each on 16 vCPUs (AMD EPYC, Intel Xeon)."]}